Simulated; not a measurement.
{"formula": "YTi5", "space_group": "P-62m", "property": "magnetic moments under pressure", "method": {"name": "r²SCAN, from cells of slightly less and more volume with the shape and atoms relaxed, at 0 K", "program": "dft", "known_error": "In our tests of r²SCAN on three strongly magnetic metals, the net moment's fall with pressure was within 12% of the measured one in two of them, but three times too small in YFe₂, and in 29 crystals whose d ln m/d ln V was 1 or more, another meta-GGA found no magnetic order in half, and typically differed by a factor of two in the rest."}, "notes": ["The remaining notes are on the crystal's structure and ground state.", "r²SCAN can give a metal moments that are too large, or that the real one lacks, and can choose the wrong order."], "caution": "The crystal's structure or ground state is in some doubt; see the notes after the results.", "values": {"log_moment_slope_with_log_volume": 7.33, "hydrostatic_bulk_modulus_GPa": 75.0}, "structure": {"cell": {"a": 5.361, "c": 4.746}, "sites": [["Y", "1a", 0, 0, 0], ["Ti", "2c", "1/3", "2/3", 0], ["Ti", "3g", 0.3778, 0, 0.5]], "relaxed_in": "r²SCAN", "starting_structure": "a calculated one from the Open Quantum Materials Database"}, "ground_state": {"method": "r²SCAN", "program": "dft", "energy_above_hull_meV_per_atom": 146, "magnetic_order": "antiferromagnetic"}, "notes_on_the_results": {"notes": ["With 2% less and more volume (steps of 0.02 in ln V), and the shape and atoms relaxed, in the same magnetic order, the pressure changes by +1.56 and −1.44 GPa, which is a bulk modulus of 75.0 GPa. Each 1% of volume changes a by 0.38% and c by 0.23%.", "The integral of the spin density's size, which is 0.56 μB per atom, changes by −15.59% when squeezed and by +13.74% when stretched, so d ln m/d ln V is 7.33.", "The remaining notes are on the crystal's structure and ground state.", "In its magnetic order, a distortion strains the crystal by up to 0.3% and shifts atoms by up to 0.02 Å, which is averaged out in the structure that is given."]}, "run_times": {"this_property": ["r²SCAN relaxation in a fixed cell, 8 runs (6 atoms, 768 k-points, spin-polarised): from 43 s (1 step) to 2.6 min (4 steps) on 16 vCPUs (Intel Xeon), summing to 13 min."]}}